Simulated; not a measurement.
{"formula": "BaSnV2O8", "space_group": "P-3", "property": "phonon spectrum", "method": {"name": "harmonic phonons by finite displacements in r²SCAN", "program": "The DFT code for the forces and phonopy 4.13 for the interpolation, with our own scripts for the force constants and sums", "known_error": "In our tests of r²SCAN on insulators without moments, the highest optical frequency at Γ, without any longitudinal shift, was typically 1.3% from the measured one (91 crystals) and the entropy at 298 K 1.2% (62), with nine in ten within about 6 and 4%, but one soft polar mode was 30% too low."}, "notes": ["The force constants are from frozen waves at 4 distinct wavevectors, on a superlattice that is at least 10 Å across.", "The LO–TO splitting is from Born charges and ε∞ found by perturbation theory with r²SCAN.", "The optical frequencies at Γ are without the shift of the longitudinal modes.", "The sums over the modes are given whether or not the crystal survives to each temperature, and leave out anharmonicity and thermal expansion.", "An instability between the calculated wavevectors could be missed, as could a weak one to a uniform strain.", "The Debye temperature is that of a Debye spectrum with the same mean frequency, and can lie far from the usual one, which rests on the sound waves.", "The dispersion's lines are in the reciprocal axes of the conventional cell, and run from Γ up to the wave that doubles the primitive cell. A point with * is interpolated, which is least sure for the lowest branches, and can make a real mode imaginary. At ζ = 0 the longitudinal modes have their shift for that direction.", "The values leave out spin–orbit coupling.", "The remaining notes are on the crystal's structure and ground state.", "In our tests on thirteen oxides of pentavalent V, the gap in r²SCAN was from 13% narrower than the measured one to 30% wider, and more often wider."], "structure": {"cell": {"a": 5.385, "c": 7.417}, "sites": [["Ba", "1a", 0, 0, 0], ["Sn", "1b", 0, 0, 0.5], ["V", "2d", "1/3", "2/3", 0.261], ["O", "2d", "1/3", "2/3", 0.0391], ["O", "6g", 0.0779, 0.3257, 0.3277]], "relaxed_in": "r²SCAN", "starting_structure": "a calculated one from the Alexandria database"}, "values": {"has_imaginary_modes": false, "highest_frequency_cm-1": 981, "optical_frequencies_at_gamma_cm-1": [55, 55, 95, 95, 125, 143, 143, 143, 185, 205, 205, 225, 225, 277, 309, 325, 325, 354, 354, 383, 388, 439, 439, 464, 464, 758, 758, 809, 809, 880, 937, 942, 965], "highest_longitudinal_frequency_at_gamma_cm-1": 980, "frequencies_at_zone_boundary_cm-1": {"L": [26, 61, 63, 86, 94, 102, 125, 142, 143, 172, 176, 199, 199, 218, 224, 250, 270, 299, 313, 314, 319, 356, 368, 370, 436, 463, 464, 482, 761, 813, 851, 878, 885, 935, 944, 975], "A": [26, 26, 57, 57, 83, 87, 87, 110, 163, 166, 166, 167, 167, 189, 243, 243, 276, 310, 330, 330, 350, 350, 379, 425, 432, 432, 468, 468, 757, 757, 810, 810, 933, 938, 967, 979], "M": [37, 47, 58, 78, 93, 107, 135, 137, 155, 158, 168, 196, 202, 230, 231, 249, 270, 297, 312, 318, 318, 353, 361, 380, 429, 469, 469, 479, 762, 813, 843, 869, 902, 936, 940, 981]}, "dispersion_cm-1": {"(ζ, 0, 0)": {"ζ = 0": [0, 0, 0, 55, 65, 95, 95, 125, 143, 143, 154, 185, 205, 205, 225, 266, 277, 309, 325, 338, 354, 354, 383, 388, 439, 439, 464, 469, 758, 758, 809, 880, 937, 942, 953, 965], "ζ = 1/4*": [30, 41, 56, 63, 84, 98, 113, 127, 144, 149, 163, 189, 201, 216, 237, 249, 285, 298, 317, 329, 339, 355, 371, 381, 433, 454, 470, 472, 760, 795, 811, 882, 916, 939, 946, 977], "ζ = 1/2": [37, 47, 58, 78, 93, 107, 135, 137, 155, 158, 168, 196, 202, 230, 231, 249, 270, 297, 312, 318, 318, 353, 361, 380, 429, 469, 469, 479, 762, 813, 843, 869, 902, 936, 940, 981]}, "(ζ, ζ, 0)": {"ζ = 0": [0, 0, 0, 55, 65, 95, 95, 125, 143, 143, 154, 185, 205, 205, 225, 266, 277, 309, 325, 338, 354, 354, 383, 388, 439, 439, 464, 469, 758, 758, 809, 880, 937, 942, 953, 965], "ζ = 1/3*": [31, 49, 49, 99, 116, 116, 140, 140, 140, 170, 170, 178, 217, 217, 217, 256, 282, 282, 306, 327, 327, 343, 362, 362, 458, 458, 462, 475, 796, 796, 843, 884, 884, 937, 937, 978], "ζ = 1/2": [37, 47, 58, 78, 93, 107, 135, 137, 155, 158, 168, 196, 202, 230, 231, 249, 270, 297, 312, 318, 318, 353, 361, 380, 429, 469, 469, 479, 762, 813, 843, 869, 902, 936, 940, 981]}, "(0, 0, ζ)": {"ζ = 0": [0, 0, 0, 55, 55, 95, 95, 143, 143, 143, 151, 193, 205, 205, 225, 225, 277, 309, 325, 325, 354, 354, 383, 422, 439, 439, 464, 464, 758, 758, 809, 809, 934, 937, 965, 980], "ζ = 1/4*": [27, 27, 50, 50, 50, 92, 92, 130, 150, 150, 158, 188, 188, 191, 237, 237, 277, 310, 327, 327, 352, 352, 381, 424, 435, 435, 466, 466, 758, 758, 809, 809, 934, 938, 966, 979], "ζ = 1/2": [26, 26, 57, 57, 83, 87, 87, 110, 163, 166, 166, 167, 167, 189, 243, 243, 276, 310, 330, 330, 350, 350, 379, 425, 432, 432, 468, 468, 757, 757, 810, 810, 933, 938, 967, 979]}}, "density_of_states": {"bin_width_cm-1": 50, "percent_of_modes": [5, 9, 11, 9, 10, 6, 10, 7, 3, 8, 0, 0, 0, 0, 0, 4, 5, 4, 7, 3]}, "mean_frequency_cm-1": 381, "mean_frequency_by_element_cm-1": {"Ba": 73, "Sn": 207, "V": 428, "O": 430}, "debye_temperature_of_the_mean_frequency_K": 732, "widest_gap_cm-1": 275, "branch_groups": [{"branches": 28, "range_cm-1": [0, 482], "kinetic_energy_percent": {"O": 63, "V": 15, "Ba": 11, "Sn": 11}}, {"branches": 8, "range_cm-1": [757, 981], "kinetic_energy_percent": {"O": 78, "V": 21}}], "zero_point_energy_meV_per_atom": 70.9, "vibrational_free_energy_meV_per_atom": {"50 K": 70, "100 K": 68, "200 K": 56, "298 K": 36, "600 K": -58, "1000 K": -238}, "vibrational_entropy_J_per_K_mol_atoms": {"50 K": 2.7, "100 K": 7.2, "200 K": 15.7, "298 K": 22.4, "600 K": 37.0, "1000 K": 48.9}, "isochoric_heat_capacity_J_per_K_mol_atoms": {"50 K": 4.3, "100 K": 9.2, "200 K": 15.2, "298 K": 18.5, "600 K": 22.6, "1000 K": 24.0}, "isochoric_specific_heat_at_298_K_J_per_g_K": 0.456, "mean_on_site_force_constant_N_per_m": {"Ba": 62, "Sn": 429, "V": 823, "O": 254}, "rms_displacement_along_one_axis_at_298_K_Å": {"Ba": 0.145, "Sn": 0.088, "V": 0.091, "O": 0.13}, "rms_displacement_along_one_axis_at_0_K_Å": {"Ba": 0.047, "Sn": 0.034, "V": 0.04, "O": 0.066}, "rms_displacement_by_axis_at_298_K_Å": {"Ba": {"c": 0.091, "perpendicular to c": 0.165}, "Sn": {"c": 0.092, "perpendicular to c": 0.086}, "V": {"c": 0.089, "perpendicular to c": 0.092}, "O": {"c": 0.128, "perpendicular to c": 0.131}}}, "ground_state": {"method": "r²SCAN", "program": "dft", "energy_above_hull_meV_per_atom": 9, "magnetic_order": "none"}, "notes_on_the_results": {"notes": ["The zone's boundary is listed only where a wave doubles the cell. The softest mode there has 75% of its kinetic energy on Ba and 19% on O, and moves the atoms mostly perpendicular to c. Ba moves furthest.", "The remaining notes are on the crystal's structure and ground state.", "The crystal lies 9 meV per atom above another structure of this formula, one from our own calculations in space group C2/m."]}, "run_times": {"this_property": ["r²SCAN single point, 15 runs (12 atoms, 72 k-points): 11 to 18 s each on 4 vCPUs (AMD EPYC), summing to 3.9 min.", "r²SCAN single point, 45 runs (24 atoms, 36 k-points): 8 to 16 s each on 16 vCPUs (AMD EPYC), summing to 7.7 min.", "r²SCAN DFPT permittivity and Born charges with their ground state (12 atoms, 48 k-points, further k-points of its own for the field's response): 7 s on 16 vCPUs (AMD EPYC).", "phonopy, phonon spectrum and thermal properties from given force constants (12 atoms): 6 s on 4 vCPUs (AMD EPYC).", "phonopy, phonon density of states from given force constants (12 atoms): 4 s on 4 vCPUs (AMD EPYC).", "phonopy, phonon dispersion from given force constants (12 atoms): 1 s on 4 vCPUs (AMD EPYC).", "Together these used 2.3 vCPU-hours."]}}